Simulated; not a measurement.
{"formula": "Cs3SrCa2F9", "space_group": "P-3m1", "property": "effective masses", "method": {"name": "r²SCAN without spin–orbit coupling or phonons, as the bare bands' conductivity masses, averaged over each edge's carriers at 300 K", "program": "The DFT code and BoltzTraP2 26.3.1", "known_error": "We have no test on bands as narrow as its holes', whose masses depend strongly on the functional, and whose real carriers often hop as small polarons, while in our tests the electrons' masses of 12 semiconductors were 8% off HSE06's."}, "notes": ["A carrier's mass is the harmonic mean over directions.", "The distance to the next band is the least at one k-point, among the states within 0.1 eV of the edge.", "The remaining notes are on the crystal's structure and ground state.", "The gap of a halide in r²SCAN is typically 25 to 35% too narrow, by our tests."], "values": {"electron_mass_mₑ": 0.47, "electron_density_of_states_mass_mₑ": 0.46, "effective_density_of_conduction_states_at_300_K_per_cm3": 7.8e+18, "conduction_bottom_at": "Γ", "distance_to_the_next_conduction_band_eV": 0.89, "hole_mass_mₑ": 9.5, "hole_masses_by_direction_mₑ": {"in the ab plane": 9.2, "along c": 10}, "hole_density_of_states_mass_mₑ": 24, "effective_density_of_valence_states_at_300_K_per_cm3": 3e+21, "valence_top_at": "A", "distance_to_the_next_valence_band_eV": 0.0}, "structure": {"cell": {"a": 6.496, "c": 7.967}, "sites": [["Cs", "1a", 0, 0, 0], ["Cs", "2d", "1/3", "2/3", 0.3316], ["Sr", "1b", 0, 0, 0.5], ["Ca", "2d", "1/3", "2/3", 0.8407], ["F", "3e", 0.5, 0, 0], ["F", "6i", 0.1722, 0.8278, 0.6752]], "relaxed_in": "r²SCAN", "starting_structure": "a calculated one from the Alexandria database"}, "ground_state": {"method": "r²SCAN", "program": "dft", "energy_above_hull_meV_per_atom": 7, "magnetic_order": "none"}, "notes_on_the_results": {"notes": ["Three bands meet at the valence top, to within 5 meV."]}, "run_times": {"this_property": ["r²SCAN single point with band energies, 2 runs (15 atoms, 36 k-points): 12 s (bands at 1 k-point) and 25 s (bands at 31 k-points) on 4 vCPUs (Intel Xeon).", "r²SCAN single point with band energies, 4 runs (15 atoms, 36 k-points): from 20 s (bands at 88 k-points) to 39 s (bands at 320 k-points) on 16 vCPUs (Intel Xeon), summing to 1.9 min.", "BoltzTraP2, band interpolation and Boltzmann transport (15 atoms, 16 bands, 290 irreducible k-points): 8 s on 4 vCPUs (Intel Xeon).", "Together these used 33 vCPU-minutes."]}}